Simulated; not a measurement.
{"formula": "C14H10CdN6S2", "space_group": "P-1", "property": "Seebeck coefficient against doping and temperature", "of": {"carriers": "holes"}, "method": {"name": "Boltzmann equation at a constant relaxation time, on HSE06's bands with spin–orbit coupling, as our own script fitted them to its levels and r²SCAN's", "program": "The DFT code and BoltzTraP2 26.3.1", "known_error": "In our only tests with gaps over 1 eV in r²SCAN, on three oxides and TiCoSb, whose gaps reach 2.2 eV, it fell short of all 14 measured coefficients, typically by a third."}, "notes": ["BoltzTraP2 interpolated the bands from 448 k-points that symmetry leaves distinct, and misses further points near the edges by about 2 meV.", "While one sign of carrier conducts, the coefficient depends on how the relaxation time changes with energy, and not on its length. The second set of values has scattering in proportion to the density of states, which in doped crystals missed measurements by more, nearly always falling short, and sometimes had the wrong sign.", "The highest power factor is sought among the dopings of 10¹⁷ to 10²¹ per cm³ that give the coefficient the carriers' own sign, and leave the Fermi level within 0.5 eV of the gap.", "Doping only moves the Fermi level in the static crystal's bands, which is crude at 10²¹ per cm³. Phonon drag and polarons are left out, and whether the crystal can be so doped or so heated isn't calculated.", "The remaining notes are on the crystal's structure and ground state.", "The gap in r²SCAN+rVV10 is typically 20 to 30% too narrow, by our tests."], "caution": "Some of these results are doubtful; see the notes after them.", "values": {"seebeck_coefficient_microvolt_per_K": null}, "structure": {"cell": {"a": 6.027, "b": 7.908, "c": 8.69, "alpha": 109.84, "beta": 101.44, "gamma": 94.21}, "sites": [["Cd", "1a", 0, 0, 0], ["C", "2i", 0.0836, 0.2871, 0.6393], ["C", "2i", 0.0999, 0.6922, 0.4759], ["C", "2i", 0.1124, 0.7795, 0.6475], ["C", "2i", 0.2221, 0.1071, 0.4064], ["C", "2i", 0.2447, 0.1836, 0.5787], ["C", "2i", 0.2694, 0.5785, 0.4226], ["C", "2i", 0.4904, 0.7855, 0.0125], ["N", "2i", 0.0457, 0.1249, 0.2948], ["N", "2i", 0.3297, 0.1721, 0.0069], ["N", "2i", 0.4262, 0.5554, 0.5348], ["H", "2i", 0.1018, 0.3538, 0.7736], ["H", "2i", 0.2545, 0.7677, 0.7394], ["H", "2i", 0.2603, 0.5131, 0.2881], ["H", "2i", 0.3475, 0.0294, 0.3535], ["H", "2i", 0.3911, 0.1676, 0.6647], ["S", "2i", 0.24, 0.7229, 0.0389]], "relaxed_in": "r²SCAN+rVV10", "starting_structure": "a measured one from the Crystallography Open Database"}, "ground_state": {"method": "r²SCAN+rVV10", "program": "dft", "energy_above_hull_meV_per_atom": 279, "magnetic_order": "none"}, "notes_on_the_results": {"notes": ["The fit to HSE06's levels misses by more than our check allows. So the figures are only a guide, and aren't counted as this crystal's values.", "The bands are r²SCAN's, corrected by a fit to HSE06's own levels at 61 k-points. Near the edges the fit misses a point that is left out of it by about 45 meV, on average.", "The bands have a gap of 2.82 eV, against a gap of 2.13 eV in r²SCAN with spin–orbit coupling.", "Within 0.3 eV of their top, the valence bands have maxima at the zone-boundary point k = (0, 0, 0.5) (one valley). Here k is in the reciprocal axes of the conventional cell. Near the valence band's top the fit misses one of HSE06's own levels by 179 meV, so a valley there may be only the fit's, and the holes' masses and coefficients may be well off. Valleys with a barrier of under 15 meV between them count as one.", "Each mass is that of one parabolic band with as many holes and the same conductivity or Seebeck coefficient. The Seebeck mass is null where no such band was found.", "The values without an axis are for grains of all orientations side by side. In so low a symmetry the axes are the conductivity's principal ones, which are found anew at each doping and temperature. It can conduct under 5% as well along the third as it does at best, so the coefficient there is of little use.", "The remaining notes are on the crystal's structure and ground state.", "Its volume ends 5% smaller than in the measured structure from which it began. The calculation leaves out thermal and zero-point expansion."]}, "run_times": {"this_property": ["r²SCAN single point, 2 runs (33 atoms): 6 s (36 k-points) and 13 s (120 k-points) on 16 vCPUs (AMD EPYC).", "r²SCAN single point with band energies, 2 runs (33 atoms, 36 k-points): 13 s (bands at 45 k-points) and 14 s (bands at 144 k-points) on 16 vCPUs (AMD EPYC).", "r²SCAN+SOC single point with band energies, 9 runs (33 atoms, 36 k-points): from 18 s (bands at 4 k-points) to 55 s (bands at 96 k-points) on 16 vCPUs (AMD EPYC), summing to 5.5 min.", "Gaussian-process model of a hybrid's correction to the bands, 5 runs: 2 to 4 s each on 4 vCPUs (Intel Xeon), summing to 14 s.", "HSE06+SOC single point with band energies, 4 runs (33 atoms, 12 k-points, light settings): from 1.8 min (bands at 12 k-points) to 2.6 min (bands at 18 k-points) on 16 vCPUs (AMD EPYC), summing to 8.4 min.", "BoltzTraP2, band interpolation and Boltzmann transport (33 atoms, 9 bands, 448 irreducible k-points): 32 s on 4 vCPUs (Intel Xeon).", "BoltzTraP2, band interpolation and search for valleys (33 atoms, 9 bands, 448 irreducible k-points): 23 s on 4 vCPUs (Intel Xeon).", "Together these used 4.0 vCPU-hours."]}}